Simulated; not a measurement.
{"formula": "BaNd2ZnO5", "space_group": "I4/mcm", "property": "relaxed structure and ground state", "method": {"name": "RPBE", "program": "our DFT code", "in_general": "The crystal is relaxed with density functional theory in our DFT code, a plane-wave PAW code, using RPBE, a GGA functional, with spin. DFT starts from a learned potential's guess (PET-MAD or PET-OMat) where that lies near the starting structure, and from the starting structure too where the guess goes far. A few collinear magnetic orders are tried wherever a moment survives, and the relaxation keeps the starting symmetry unless such an order lowers it. All this is at 0 K, for perfectly ordered crystals, without zero-point energy, spin–orbit coupling, a Hubbard U or long-range dispersion forces.", "caveats": ["Holding 4f in the core can leave false steps in formation energy against La and Lu, which keep it in the valence. We haven't measured them in RPBE. A frozen 4f shell overstates the lanthanides' contraction. In our r²SCAN tests against measured cells, insulators' volumes were typically 2% too large with Pr or Nd and 1 to 2% too small with Dy to Tm, against 0.5% too large with Y, La or Lu.", "Our PAW files hold the 4f electrons of Nd in the core, as those of a trivalent ion, so its 4f moments and levels are left out unless a method treats that shell by name."]}, "notes": ["Nd is calculated as trivalent, with its 4f electrons held in the core, so their moment and levels are left out. Its PAW file is pslibrary's, regenerated by Quantum ESPRESSO 7.5's atomic code with an added f projector that was set by agreement with VASP.", "Holding 4f in the core can leave false steps in formation energy against La and Lu, which keep it in the valence. We haven't measured them in RPBE. A frozen 4f shell overstates the lanthanides' contraction. In our r²SCAN tests against measured cells, insulators' volumes were typically 2% too large with Pr or Nd and 1 to 2% too small with Dy to Tm, against 0.5% too large with Y, La or Lu."], "structure": {"cell": {"a": 6.887, "c": 11.797}, "sites": [["Ba", "4a", 0, 0, 0.25], ["Nd", "8h", 0.1754, 0.6754, 0], ["Zn", "4b", 0, 0.5, 0.25], ["O", "4c", 0, 0, 0], ["O", "16l", 0.1445, 0.6445, 0.3693]], "relaxed_in": "RPBE", "starting_structure": "a measured one from the Crystallography Open Database", "before_relaxation": {"space_group": "I4/mcm", "cell": {"a": 6.775, "c": 11.548}, "sites": [["Ba", "4a", 0, 0, 0.25], ["Nd", "8h", 0.174, 0.674, 0], ["Zn", "4b", 0, 0.5, 0.25], ["O", "4c", 0, 0, 0], ["O", "16l", 0.146, 0.646, 0.369]]}}, "values": {"volume_Å3_per_atom": 15.54, "density_g_per_cm3": 6.78, "formation_energy_eV_per_atom": -2.561, "band_gap_eV": 3.18, "least_direct_gap_eV": 3.3, "magnetic_order_without_4f_moments": "none"}, "measured": ["Measured at an unlisted temperature: a = 6.775 Å and c = 11.548 Å (Müller-Buschbaum and Sonne, Journal of the Less Common Metals, 1990; COD 2002509). The relaxed volume is 5.6% larger. In the measured cell, the relaxed fractional coordinates put every atom within 0.02 Å of its measured place."], "notes_on_the_results": {"notes": ["Relaxed BaNd₂ZnO₅: space group I4/mcm, 18 atoms in the primitive cell, 15.54 Å³ per atom, 6.78 g/cm³", "Neighbours: Ba has 10 O (2 at 2.95 and 8 at 2.99 Å). Nd has 8 O (2 at 2.34, 2 at 2.54 and 4 at 2.70 Å). Zn has 4 O at 1.99 Å [ZnO₄ tetrahedron, angles 90 to 120°]. O1 has 4 Nd at 2.54 Å and 2 Ba at 2.95 Å. O2 has 1 Zn at 1.99 Å, 3 Nd (1 at 2.34 and 2 at 2.70 Å) and 2 Ba at 2.99 Å. The shortest Nd–Zn distance is 3.41 Å, Nd–Nd 3.42 Å, Ba–Zn 3.44 Å and Ba–Nd 3.89 Å.", "Formation energy: −2.561 eV per atom, from bcc Ba (space group Im-3m), double hcp Nd (space group P6_3/mmc), hcp Zn (space group P6_3/mmc) and O₂ molecules.", "Magnetism: no moments survive from a start with parallel spins. Nd's 4f moment is left out, since its 4f electrons are held in the core.", "Band gap (RPBE): 3.18 eV, indirect, from Γ to the zone-boundary point k = (0, 0, 1). The least direct gap is 3.30 eV, at the zone-boundary point k = (0, 0, 1). Here k is in the reciprocal axes of the conventional cell."]}, "run_times": {"this_calculation": ["The learned potential PET-OMat, first guess at the structure, which DFT may not use (18 atoms): 9 s on 4 vCPUs (AMD EPYC).", "Our DFT code, RPBE single point, 2 runs (18 atoms): 7 s (128 k-points) and 8 s (32 k-points, spin-polarised) on 4 vCPUs (AMD EPYC).", "Our DFT code, RPBE relaxation (18 atoms, 32 k-points, 7 steps): 23 s on 4 vCPUs (AMD EPYC).", "Our DFT code, RPBE single point with band energies, 2 runs (18 atoms, 32 k-points): 5 s (bands at 11 k-points) and 9 s (bands at 42 k-points) on 4 vCPUs (AMD EPYC).", "Together these used 4.1 vCPU-minutes."]}}